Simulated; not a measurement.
{"formula": "Ba9Ge4O", "space_group": "I4/m", "property": "surface energy and band edges", "of": {"face": "(1 0 0)", "termination": "half a plane of BaO, with Ge at 1.34 Å beneath it as cut"}, "method": {"name": "r²SCAN on a slab", "program": "dft"}, "notes": ["The cut leaves half of one plane on each side, and a face that ends in a whole plane can have very different values.", "The slab is bare and stoichiometric. A learned potential (PET-OMat) chose its cut and starting positions, from which r²SCAN relaxed it, with its middle held."], "caution": "Some of these results are doubtful; see the notes after them.", "structure": {"cell": {"a": 13.491, "c": 5.591}, "sites": [["Ba", "2a", 0, 0, 0], ["Ba", "8h", 0.1204, 0.3543, 0], ["Ba", "8h", 0.3289, 0.607, 0], ["Ge", "8h", 0.0993, 0.7559, 0], ["O", "2b", 0, 0, 0.5]], "relaxed_in": "r²SCAN", "starting_structure": "a calculated one, made by putting other elements into a structure from the Materials Project or the Crystallography Open Database and relaxing it with the learned potential PET-OMat", "slab": {"atoms": 84, "thickness_A": 20.2, "surface_cell": {"a": 11.18, "b": 13.49, "gamma": 90.0}}}, "values": {"surface_energy_J_per_m2": null, "ionisation_energy_eV": null, "electron_affinity_eV": null}, "ground_state": {"method": "r²SCAN", "program": "dft", "energy_above_hull_meV_per_atom": 31, "magnetic_order": "none"}, "notes_on_the_results": {"notes": ["More than 3.5 Å below the face, neighbouring atoms move 0.7 Å against each other as the slab relaxes, so it may no longer be a piece of this crystal. So its figures are unreliable, and none is given as a value.", "The cut breaks 5.3 Ba–Ge (3.32 to 3.56 Å) and 4.0 Ba–O (2.72 to 2.80 Å) bonds per nm², besides 5.3 Ba–Ge (4.07 Å) contacts, for the two new faces together.", "The remaining notes are on the crystal's structure and ground state.", "In r²SCAN, a gap as narrow as this crystal's is often half the real one, or less."], "on_the_method": {"known_error": "None applies, since it gives no value."}}, "run_times": {"this_property": ["The learned potential PET-OMat, first guess at the structure, which DFT may not use (14 atoms): 11 s on 4 vCPUs (AMD EPYC).", "The learned potential PET-OMat, screening and relaxations of candidate slabs, 4 runs (at most 128 atoms): from 47 s (1 face) to 7.6 min (13 faces) on 16 vCPUs, summing to 12 min.", "r²SCAN relaxation in a fixed cell, 9 runs (cell with vacuum): from 37 s (28 atoms, 21 k-points, 5 steps) to 13 min (84 atoms, 12 k-points, 7 steps) on 16 vCPUs, summing to 26 min.", "r²SCAN relaxation in a fixed cell (56 atoms, 4 k-points, cell with vacuum, 6 steps): 2.5 min on 4 vCPUs (Intel Xeon 6975P-C).", "r²SCAN single point, 14 runs: from 16 s (28 atoms, 9 k-points, cell with vacuum) to 4.5 min (84 atoms, 25 k-points, cell with vacuum) on 16 vCPUs, summing to 17 min.", "r²SCAN single point, 4 runs: from 38 s (14 atoms, 72 k-points) to 2.5 min (56 atoms, 9 k-points, cell with vacuum) on 4 vCPUs (Intel Xeon), summing to 5.3 min.", "r²SCAN single point with band energies, 3 runs (cell with vacuum): from 1.7 min (42 atoms, 18 k-points, bands at 18 k-points) to 6.2 min (84 atoms, 25 k-points, bands at 14 k-points) on 16 vCPUs, summing to 10 min.", "r²SCAN single point with band energies, 2 runs (14 atoms, bands at 1 k-point): 16 s (45 k-points) and 18 s (81 k-points) on 4 vCPUs (Intel Xeon).", "HSE06 single point with band energies (14 atoms, 45 k-points, bands at 6 k-points): 24 s on 16 vCPUs (AMD EPYC).", "HSE06 single point, 3 runs (cell with vacuum): from 91 s (28 atoms, 9 k-points) to 4.3 min (28 atoms, 8 k-points) on 16 vCPUs, summing to 8.3 min.", "Together these used 20 vCPU-hours.", "These runs were for 4 cuts of its faces together."]}}